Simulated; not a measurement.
{"formula": "CaZnSi2O6", "space_group": "C2/c", "property": "phonon spectrum", "method": {"name": "harmonic phonons by finite displacements in r²SCAN", "program": "The DFT code for the forces and phonopy 4.13 for the interpolation, with our own scripts for the force constants and sums", "known_error": "In our tests of r²SCAN on insulators without moments, the highest optical frequency at Γ, without any longitudinal shift, was typically 1.3% from the measured one (91 crystals) and the entropy at 298 K 1.2% (62), with nine in ten within about 6 and 4%, but one soft polar mode was 30% too low."}, "notes": ["The force constants are from frozen waves at 6 distinct wavevectors, on a superlattice that is at least 10 Å across.", "The LO–TO splitting is from Born charges and ε∞ found by perturbation theory with r²SCAN.", "The optical frequencies at Γ are without the shift of the longitudinal modes.", "The sums over the modes are given whether or not the crystal survives to each temperature, and leave out anharmonicity and thermal expansion.", "An instability between the calculated wavevectors could be missed, as could a weak one to a uniform strain.", "The Debye temperature is that of a Debye spectrum with the same mean frequency, and can lie far from the usual one, which rests on the sound waves.", "The dispersion's lines are in the reciprocal axes of the conventional cell, and run from Γ up to the wave that doubles the primitive cell. A point with * is interpolated, which is least sure for the lowest branches, and can make a real mode imaginary. At ζ = 0 the longitudinal modes have their shift for that direction.", "Wavevectors q are in the reciprocal axes of the conventional cell.", "The remaining notes are on the crystal's structure and ground state.", "The gap in r²SCAN is typically 20 to 30% too narrow, by our tests."], "structure": {"cell": {"a": 9.815, "b": 8.95, "c": 5.256, "beta": 105.93}, "sites": [["Ca", "4e", 0, 0.2009, 0.25], ["Zn", "4e", 0, 0.5943, 0.25], ["Si", "8f", 0.2136, 0.0927, 0.7699], ["O", "8f", 0.1164, 0.4111, 0.1439], ["O", "8f", 0.1396, 0.2492, 0.6775], ["O", "8f", 0.1499, 0.0186, 0.005]], "relaxed_in": "r²SCAN", "starting_structure": "a measured one from the Crystallography Open Database"}, "values": {"has_imaginary_modes": false, "highest_frequency_cm-1": 1143, "optical_frequencies_at_gamma_cm-1": [107, 120, 130, 136, 149, 153, 157, 164, 169, 181, 206, 218, 218, 218, 236, 250, 266, 270, 281, 298, 300, 306, 312, 326, 338, 345, 364, 373, 379, 393, 407, 435, 437, 452, 488, 495, 495, 500, 504, 518, 544, 619, 658, 676, 708, 864, 866, 894, 895, 950, 961, 971, 1009, 1022, 1029, 1035, 1051], "highest_longitudinal_frequency_at_gamma_cm-1": 1124, "frequencies_at_zone_boundary_cm-1": {"q = (1/2, 1/2, 0)": [74, 87, 98, 106, 131, 134, 139, 142, 149, 161, 166, 172, 193, 200, 215, 223, 223, 235, 260, 260, 270, 279, 281, 302, 314, 326, 330, 336, 356, 358, 369, 377, 397, 404, 437, 451, 464, 467, 496, 496, 505, 517, 534, 542, 629, 656, 688, 701, 864, 866, 902, 907, 964, 973, 977, 1002, 1016, 1025, 1046, 1125], "q = (1/2, 1/2, 1/2)": [88, 104, 124, 126, 136, 136, 148, 157, 174, 176, 190, 191, 199, 209, 215, 231, 232, 249, 259, 273, 278, 295, 301, 308, 310, 318, 319, 330, 350, 361, 366, 376, 416, 417, 418, 420, 447, 457, 461, 468, 538, 542, 544, 553, 641, 644, 668, 673, 897, 911, 923, 929, 958, 963, 976, 980, 1019, 1026, 1048, 1068], "q = (0, 0, 1/2)": [92, 92, 104, 104, 126, 126, 145, 145, 182, 182, 197, 197, 210, 210, 223, 223, 238, 238, 273, 273, 287, 287, 299, 299, 314, 314, 322, 322, 350, 350, 387, 387, 404, 404, 424, 424, 431, 431, 490, 490, 530, 530, 563, 563, 647, 647, 666, 666, 901, 901, 936, 936, 948, 948, 985, 985, 1032, 1032, 1047, 1047], "q = (1, 0, 0)": [94, 109, 115, 121, 121, 123, 127, 145, 168, 171, 173, 179, 182, 200, 203, 220, 226, 240, 257, 262, 264, 271, 293, 304, 322, 329, 329, 348, 351, 369, 370, 370, 377, 404, 431, 441, 459, 478, 493, 504, 504, 506, 507, 562, 636, 661, 692, 694, 864, 866, 910, 916, 952, 960, 983, 1007, 1008, 1012, 1037, 1143], "q = (1, 0, 1/2)": [120, 120, 135, 135, 146, 146, 152, 152, 166, 166, 182, 182, 204, 204, 220, 220, 255, 255, 266, 266, 277, 277, 303, 303, 314, 314, 322, 322, 342, 342, 391, 391, 412, 412, 426, 426, 436, 436, 473, 473, 538, 538, 551, 551, 627, 627, 679, 679, 907, 907, 921, 921, 956, 956, 985, 985, 1012, 1012, 1068, 1068]}, "dispersion_cm-1": {"(ζ, 0, 0)": {"ζ = 0": [0, 0, 0, 107, 127, 130, 136, 151, 153, 157, 164, 169, 181, 210, 218, 218, 236, 242, 250, 270, 272, 281, 300, 306, 312, 326, 335, 345, 364, 368, 373, 379, 393, 407, 435, 441, 452, 489, 495, 495, 500, 504, 518, 544, 635, 658, 676, 708, 864, 866, 894, 895, 961, 971, 986, 1009, 1022, 1029, 1051, 1123], "ζ = 1/2*": [65, 68, 112, 116, 123, 131, 133, 142, 147, 162, 169, 172, 189, 201, 215, 219, 224, 242, 249, 264, 273, 282, 286, 307, 318, 320, 343, 343, 365, 367, 374, 378, 389, 398, 426, 448, 456, 484, 493, 496, 497, 511, 513, 553, 640, 655, 681, 704, 864, 866, 899, 906, 960, 977, 977, 1002, 1015, 1016, 1048, 1134], "ζ = 1": [94, 109, 115, 121, 121, 123, 127, 145, 168, 171, 173, 179, 182, 200, 203, 220, 226, 240, 257, 262, 264, 271, 293, 304, 322, 329, 329, 348, 351, 369, 370, 370, 377, 404, 431, 441, 459, 478, 493, 504, 504, 506, 507, 562, 636, 661, 692, 694, 864, 866, 910, 916, 952, 960, 983, 1007, 1008, 1012, 1037, 1143]}, "(0, ζ, 0)": {"ζ = 0": [0, 0, 0, 107, 120, 130, 136, 149, 153, 157, 169, 177, 181, 206, 218, 218, 236, 237, 266, 270, 272, 281, 298, 301, 306, 312, 326, 338, 345, 366, 373, 379, 393, 414, 435, 437, 472, 488, 495, 500, 504, 518, 544, 548, 619, 658, 682, 708, 864, 866, 895, 910, 950, 971, 985, 1009, 1022, 1029, 1035, 1119], "ζ = 1/2*": [68, 77, 115, 115, 124, 129, 136, 141, 143, 153, 159, 171, 193, 203, 214, 225, 234, 245, 254, 256, 273, 276, 297, 303, 312, 325, 327, 330, 337, 364, 367, 381, 391, 412, 435, 456, 458, 470, 496, 502, 503, 517, 524, 555, 627, 661, 689, 701, 864, 866, 903, 914, 948, 968, 983, 1010, 1020, 1024, 1031, 1129], "ζ = 1": [94, 109, 115, 121, 121, 123, 127, 145, 168, 171, 173, 179, 182, 200, 203, 220, 226, 240, 257, 262, 264, 271, 293, 304, 322, 329, 329, 348, 351, 369, 370, 370, 377, 404, 431, 441, 459, 478, 493, 504, 504, 506, 507, 562, 636, 661, 692, 694, 864, 866, 910, 916, 952, 960, 983, 1007, 1008, 1012, 1037, 1143]}, "(0, 0, ζ)": {"ζ = 0": [0, 0, 0, 107, 121, 130, 136, 153, 154, 157, 164, 169, 181, 208, 218, 218, 218, 236, 250, 266, 270, 281, 300, 306, 312, 314, 326, 345, 347, 364, 373, 379, 398, 407, 435, 452, 485, 495, 495, 500, 504, 518, 544, 561, 619, 658, 676, 708, 866, 894, 895, 941, 961, 962, 971, 1009, 1022, 1029, 1051, 1067], "ζ = 1/4*": [59, 63, 104, 112, 121, 135, 144, 154, 166, 170, 181, 186, 197, 201, 208, 221, 230, 247, 250, 268, 272, 282, 294, 295, 311, 313, 331, 337, 351, 363, 366, 383, 405, 408, 420, 445, 451, 479, 497, 503, 515, 529, 530, 569, 623, 655, 672, 696, 882, 898, 914, 940, 956, 963, 966, 1003, 1023, 1033, 1045, 1061], "ζ = 1/2": [92, 92, 104, 104, 126, 126, 145, 145, 182, 182, 197, 197, 210, 210, 223, 223, 238, 238, 273, 273, 287, 287, 299, 299, 314, 314, 322, 322, 350, 350, 387, 387, 404, 404, 424, 424, 431, 431, 490, 490, 530, 530, 563, 563, 647, 647, 666, 666, 901, 901, 936, 936, 948, 948, 985, 985, 1032, 1032, 1047, 1047]}}, "density_of_states": {"bin_width_cm-1": 100, "percent_of_modes": [3, 19, 17, 15, 11, 8, 6, 0, 3, 10, 7, 1]}, "mean_frequency_cm-1": 457, "mean_frequency_by_element_cm-1": {"Ca": 212, "Zn": 177, "Si": 584, "O": 502}, "debye_temperature_of_the_mean_frequency_K": 877, "widest_gap_cm-1": 156, "branch_groups": [{"branches": 44, "range_cm-1": [0, 573], "kinetic_energy_percent": {"O": 59, "Si": 14, "Zn": 14, "Ca": 14}}, {"branches": 4, "range_cm-1": [612, 708], "kinetic_energy_percent": {"Si": 52, "O": 48}}, {"branches": 12, "range_cm-1": [864, 1143], "kinetic_energy_percent": {"O": 70, "Si": 30}}], "zero_point_energy_meV_per_atom": 85.0, "vibrational_free_energy_meV_per_atom": {"50 K": 85, "100 K": 84, "200 K": 77, "298 K": 64, "600 K": -10, "1000 K": -160}, "vibrational_entropy_J_per_K_mol_atoms": {"50 K": 0.7, "100 K": 3.4, "200 K": 10.1, "298 K": 16.1, "600 K": 29.9, "1000 K": 41.6}, "isochoric_heat_capacity_J_per_K_mol_atoms": {"50 K": 1.9, "100 K": 6.4, "200 K": 13.1, "298 K": 16.9, "600 K": 22.0, "1000 K": 23.7}, "isochoric_specific_heat_at_298_K_J_per_g_K": 0.658, "mean_on_site_force_constant_N_per_m": {"Ca": 130, "Zn": 145, "Si": 727, "O": 315}, "rms_displacement_along_one_axis_at_298_K_Å": {"Ca": 0.087, "Zn": 0.077, "Si": 0.063, "O": 0.081}, "rms_displacement_along_one_axis_at_0_K_Å": {"Ca": 0.049, "Zn": 0.041, "Si": 0.04, "O": 0.055}, "rms_displacement_by_axis_at_298_K_Å": {"Ca": {"a": 0.104, "b": 0.078, "c": 0.086}, "Zn": {"a": 0.081, "b": 0.08, "c": 0.072}, "Si": {"a": 0.062, "b": 0.067, "c": 0.061}, "O": {"a": 0.081, "b": 0.085, "c": 0.079}}}, "ground_state": {"method": "r²SCAN", "program": "dft", "energy_above_hull_meV_per_atom": 10, "magnetic_order": "none"}, "notes_on_the_results": {"notes": ["The zone's boundary is listed only where a wave doubles the cell. The softest mode there has 35% of its kinetic energy on Zn, 25% on O, 25% on Ca and 15% on Si."]}, "run_times": {"this_property": ["r²SCAN single point, 33 runs (20 atoms, 64 k-points): 20 to 42 s each on 4 vCPUs (AMD EPYC), summing to 15 min.", "r²SCAN single point, 106 runs (40 atoms, 32 k-points): 12 to 21 s each on 16 vCPUs (AMD EPYC), summing to 28 min.", "r²SCAN DFPT permittivity and Born charges with their ground state (20 atoms, 45 k-points, further k-points of its own for the field's response): 17 s on 16 vCPUs (AMD EPYC).", "phonopy, phonon spectrum and thermal properties from given force constants (20 atoms): 5 s on 4 vCPUs (AMD EPYC).", "phonopy, phonon density of states from given force constants (20 atoms): 3 s on 4 vCPUs (AMD EPYC).", "phonopy, phonon dispersion from given force constants (20 atoms): 2 s on 4 vCPUs (AMD EPYC).", "Together these used 8.4 vCPU-hours."]}}